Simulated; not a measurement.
{"formula": "Ca2CuZn3", "space_group": "Fmmm", "property": "Bader charges", "method": {"name": "r²SCAN, with Bader's analysis of the density", "program": "our DFT code", "known_error": "In our tests on over 100 crystals, our DFT code's and VASP's mean charges of an element differed by 0.01 e in the median, and by about 0.3 e at most, in perchlorates, where our DFT code's match a calculation with all the electrons."}, "notes": ["A Bader charge is not an oxidation state: in a salt it's usually smaller, and in an alloy it also counts how the atoms share the space.", "Our own script averages the atoms' charges, and gives any maximum of the density on a bond between two like atoms of a non-metal or metalloid to those atoms.", "Electrons between the atoms, as in an electride, count as an atom's unless the density has a maximum there."], "structure": {"cell": {"a": 7.772, "b": 8.69, "c": 15.018}, "sites": [["Ca", "8f", 0.25, 0.25, 0.25], ["Ca", "8g", 0.2468, 0, 0], ["Cu", "8i", 0, 0, 0.1665], ["Zn", "8i", 0, 0, 0.331], ["Zn", "16m", 0, 0.2467, 0.0847]], "relaxed_in": "r²SCAN", "starting_structure": "a calculated one from the Alexandria database"}, "values": {"mean_charges_e": {"Ca": 1.38, "Cu": -0.81, "Zn": -0.65}, "mean_basin_volumes_Å3": {"Ca": 14.6, "Cu": 23.9, "Zn": 24.6}}, "ground_state": {"method": "r²SCAN", "program": "our DFT code", "energy_above_hull_meV_per_atom": 39, "magnetic_order": "none"}, "run_times": {"this_property": ["Our DFT code, r²SCAN single point with Bader charges (12 atoms, 400 k-points): 14 s on 16 vCPUs (AMD EPYC)."]}}